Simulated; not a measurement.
{"series": "Hf(CH3)Cp2* (Cp is cyclopentadienyl, C5H5), on the clean faces of conductors", "what_changes": "the face", "about": "These values are gathered from the members' own records, and the series may have further members that aren't given here. A pair of members is compared in the methods that have both. The methods disagree on it if two put it in opposite orders, each by more than any stated margin, and it's otherwise too close to tell if one is within that margin. Signs are counted likewise. A percentage is null where the mean size is within the margin. Agreement between methods doesn't show that they're right.", "quantities": [{"quantity": "the energy of Hf(solid) + 11 CH4(g) → Hf(CH3)Cp2* + 15.5 H2(g), in eV", "methods_and_checks": ["Plane-wave PAW DFT. rev-vdW-DF2 made the structures and vibrations, from starts that learned potentials proposed, and r²SCAN+rVV10, optB88-vdW and RPBE are single points on those structures. optB88-vdW is close kin to rev-vdW-DF2, so their agreement shows little, and RPBE has no dispersion, so it binds large fragments too weakly. A star marks what is adsorbed. Each fragment is alone in its cell on a clean face, where a film that grows is crowded and rough. Energies are electronic, with no zero-point energy unless they say so. Against 9 binding energies of H, O and small molecules on Ru, Rh and Ir, derived from measurements, the mean absolute error was 0.33 eV (29% of the mean size) in rev-vdW-DF2, 0.49 (43%) in r²SCAN+rVV10, 0.33 (29%) in optB88-vdW and 0.29 (25%) in RPBE. In rev-vdW-DF2, all of them were too strong. RPBE's error is mostly that of NH₃ and two alkanes, which it binds too weakly or not at all. In rev-vdW-DF2, 7 differences between them of over 0.2 eV (0.61 on average) were 25% off, and 100% had the right sign. So rev-vdW-DF2 missed our pass mark (0.2 eV and 25%, with differences under 50% off and 85% right in sign). Trends between faces are barely tested. No measured case had a halogen, a precursor or a large ligand, or was on Mo or a compound. In all 26 whole reactions that were checked against tabulated enthalpies (of metal halides, carbonyls and RuO₄), all four methods put the way from the gaseous precursor to the film too far uphill, by a mean 1.6 to 1.9 eV a molecule (47% to 57% of the mean size). Their spread doesn't show this error, and how it's shared among the steps is unknown."], "members": [{"member": "HfN(100)", "rev-vdW-DF2": 9.11, "r²SCAN+rVV10": 10.0, "optB88-vdW": 8.86, "RPBE": 12.77}, {"member": "HfSi(210)", "rev-vdW-DF2": 8.84, "r²SCAN+rVV10": 10.03, "optB88-vdW": 8.75, "RPBE": 12.4}], "agreement": {"margin": 0.05, "all methods but RPBE": {"on_each_member's_sign": {"agree": 2, "disagree": 0}, "on_each_pair's_order": {"agree": 0, "disagree": 0, "too_close_to_tell": 1}}, "all methods": {"on_each_member's_sign": {"agree": 2, "disagree": 0}, "on_each_pair's_order": {"agree": 0, "disagree": 0, "too_close_to_tell": 1}}, "r²SCAN+rVV10 against rev-vdW-DF2": {"on_each_member's_sign": {"agree": 2, "disagree": 0}, "on_each_pair's_order": {"agree": 0, "disagree": 0, "too_close_to_tell": 1}, "mean_difference": 1.04, "mean_absolute_difference_as_percent_of_the_mean_size": 11.6, "mean_absolute_difference_in_changes_between_members_as_percent_of_their_mean_size": 111.1}, "optB88-vdW against rev-vdW-DF2": {"on_each_member's_sign": {"agree": 2, "disagree": 0}, "on_each_pair's_order": {"agree": 1, "disagree": 0}, "mean_difference": -0.17, "mean_absolute_difference_as_percent_of_the_mean_size": 1.9, "mean_absolute_difference_in_changes_between_members_as_percent_of_their_mean_size": 59.3}, "RPBE against rev-vdW-DF2": {"on_each_member's_sign": {"agree": 2, "disagree": 0}, "on_each_pair's_order": {"agree": 1, "disagree": 0}, "mean_difference": 3.61, "mean_absolute_difference_as_percent_of_the_mean_size": 40.2, "mean_absolute_difference_in_changes_between_members_as_percent_of_their_mean_size": 37.0}}}]}